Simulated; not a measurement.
{"material": "amorphous Al₀.₈Er₀.₂O₁.₅ on monolayer WSe₂", "family": "amorphous insulators on monolayer channels", "design": {"channel": "WSe2", "host": "Al", "guest": "Er", "share": 0.2, "nitrogen": 0}, "what": "one periodic stack of amorphous Al₀.₈Er₀.₂O₁.₅ and monolayer WSe₂, with two interfaces", "formula": "Al45Er11W12H8O88Se24", "method": "A stack is periodic, with one perfect trigonal prismatic sheet of 12 formula units between the two faces of a film of the insulator. The film was melted and quenched alone by the learned potential PET-MAD, with every mass set to 25 u, and four hydrogens on each face, which extra anions balance (two H₂O in an oxide). Restraints kept it within 21 Å, the anions apart, and each hydrogen on an anion near its face. That potential, with D3's dispersion, laid the sheet on the film and set the stack's height. Then r²SCAN+rVV10 relaxed its atoms for up to about eight steps at Γ, and r²SCAN at one other k-point lined up the sheet and the film's middle by the potentials at their atoms. The insulator's edges are medians over 6 cells of the glass alone, which PET-MAD quenched and r²SCAN relaxed. They are from PBE0 with 1/ε∞ of exact exchange, in one snapshot of PET-MAD's zero-point and 300 K vibrations. The sheet is cut from the 2H crystal, as r²SCAN+rVV10 relaxes that. Its edges are the free sheet's in HSE06, each moved as spin–orbit coupling moves r²SCAN's. The code is our DFT code, but for the crystal, the spin–orbit shifts and the glass's ε∞, which are VASP's.", "check_against_measurements": {"summary": "This method failed its check, against 20 barriers for holes by photoemission on MoS₂ and WS₂ of one or more layers. A change of insulator was 1.31 eV off (root mean square), where 0.5 was allowed and predicting no change gives 1.28. The values were 1.0 eV off, and the worst, one each of TiO₂ and ZnO, 2.5 eV. Three changes of channel on silica were 0.95 eV off, against 0.57. Six conduction edges by internal photoemission were from 0.4 eV too low to 1.4 eV too high. These figures are from before hydrogen was tethered to the anions in the melt. The channel's gap, which the barrier for electrons subtracts, is unchecked, as are the density, the permittivity and the bonds.", "properties": {}}, "known_limit": "Where our DFT code holds a lanthanide's 4f shell in the core, it uses pslibrary's PAW files with an added f projector. That projector was set by agreement with VASP, so a repeat in VASP isn't wholly independent.", "caveats": ["The barriers rest on the dipoles of the film's faces, which the potential and the assumed amount of hydrogen set, and the standard errors leave that out. The potential feels no long-range field, and nothing keeps a film unpolarised. So a stack's barriers are for the film's middle, between faces whose own can differ by 2 eV. An insulator that is grown on a sheet may meet it quite differently, and its screening of the sheet's gap isn't included.", "A stack has a gap if r²SCAN gives it over 0.3 eV at its one k-point. The others are averaged in, and the mean is unsound if they are the majority.", "The learned potential treated Er as Y. DFT has Er with its 4f shell in the core, so the edges leave out any 4f levels.", "By our own rule, a cell is partly crystallised if its cations' strongest Bragg peak is over half a perfect crystal's. Glassy ones have 0.15 to 0.4 of it, and some lie between.", "The hybrid's gaps of these glasses can miss those of real films by about 2 eV either way. Silica's is 9.9 eV against a measured 8.9 (Afanas'ev and Stesmans, 2000).", "The quick quench leaves defects in some films, such as molecules of water, or silicon with under four anions."], "this_stack": {"electron_barrier_ev": 2.419, "hole_barrier_ev": 2.658, "r2scan_gap_at_one_k_point_ev": 2.178}, "mean_of_all_stacks": {"electron_barrier_ev": 1.662, "hole_barrier_ev": 3.405, "percent_with_a_gap": 100.0}, "partly_crystallised": false, "strongest_bragg_peak_of_the_cations": 0.171, "closest_pair_across_without_hydrogen": {"atoms": "Se–O", "angstrom": 2.91}, "hydrogens_on_no_anion": 0, "oxygens_with_two_or_more_hydrogens": 0, "quench_ps": 14.7, "structure_from_learned_potential": {"lattice_angstrom": [[11.424, 0.0, 0.0], [-5.712, 9.894, 0.0], [0.0, 0.0, 23.992]], "sites_fractional": [["W", 0.1454, 0.6221, 0.0704], ["Se", 0.8122, 0.2875, 0.9999], ["Se", 0.8117, 0.2874, 0.1376], ["W", 0.3134, 0.9563, 0.0703], ["Se", 0.9808, 0.622, 0.0004], ["Se", 0.9784, 0.6217, 0.1393], ["W", 0.1457, 0.1208, 0.0697], ["Se", 0.8135, 0.7881, 0.0011], ["Se", 0.8126, 0.7871, 0.1383], ["W", 0.313, 0.4562, 0.0692], ["Se", 0.9779, 0.1188, 0.0013], ["Se", 0.9794, 0.1216, 0.1393], ["W", 0.4793, 0.7884, 0.0711], ["Se", 0.1451, 0.4552, 0.0004], ["Se", 0.145, 0.4543, 0.1386], ["W", 0.4813, 0.2882, 0.0682], ["Se", 0.1469, 0.9553, 0.0003], ["Se", 0.1464, 0.9557, 0.1394], ["W", 0.6454, 0.6207, 0.0696], ["Se", 0.3117, 0.2883, 0.9995], ["Se", 0.3162, 0.2896, 0.1367], ["W", 0.8118, 0.9547, 0.0706], ["Se", 0.4799, 0.6234, 0.0004], ["Se", 0.4792, 0.6204, 0.1394], ["W", 0.6441, 0.1212, 0.0698], ["Se", 0.3128, 0.7882, 0.0021], ["Se", 0.3122, 0.7891, 0.14], ["W", 0.813, 0.456, 0.0692], ["Se", 0.4789, 0.1203, 0.9997], ["Se", 0.4797, 0.1234, 0.139], ["W", 0.981, 0.7883, 0.0698], ["Se", 0.6472, 0.4567, 0.9993], ["Se", 0.6455, 0.4538, 0.1384], ["W", 0.9791, 0.2871, 0.0693], ["Se", 0.6447, 0.955, 0.0019], ["Se", 0.6456, 0.9562, 0.1402], ["Al", 0.4405, 0.5334, 0.7873], ["O", 0.471, 0.9633, 0.3994], ["O", 0.6122, 0.7885, 0.3996], ["O", 0.4323, 0.1907, 0.3689], ["O", 0.1214, 0.243, 0.3986], ["Al", 0.188, 0.4764, 0.7367], ["Al", 0.7876, 0.6533, 0.595], ["O", 0.3319, 0.5778, 0.5759], ["O", 0.891, 0.024, 0.595], ["O", 0.8487, 0.3545, 0.8455], ["Al", 0.5785, 0.3682, 0.6042], ["O", 0.155, 0.0802, 0.3187], ["Al", 0.7931, 0.4668, 0.3098], ["O", 0.9182, 0.1578, 0.7988], ["O", 0.2596, 0.9327, 0.3163], ["Al", 0.2793, 0.736, 0.8077], ["O", 0.2812, 0.3909, 0.7566], ["O", 0.1072, 0.6418, 0.8351], ["Er", 0.1354, 0.8411, 0.4963], ["O", 0.9584, 0.6363, 0.3249], ["Al", 0.5042, 0.6224, 0.4322], ["O", 0.0036, 0.3073, 0.5759], ["Al", 0.6682, 0.2365, 0.8417], ["Er", 0.1009, 0.1189, 0.8525], ["O", 0.1865, 0.7199, 0.3913], ["O", 0.6975, 0.0472, 0.3416], ["O", 0.314, 0.6161, 0.7778], ["O", 0.8649, 0.5871, 0.8643], ["O", 0.8022, 0.4371, 0.3861], ["O", 0.2784, 0.5394, 0.2736], ["O", 0.5448, 0.6372, 0.3038], ["O", 0.711, 0.1069, 0.8513], ["O", 0.7741, 0.1314, 0.5148], ["O", 0.3528, 0.5954, 0.3972], ["O", 0.6695, 0.7146, 0.5913], ["Al", 0.6096, 0.8021, 0.7336], ["O", 0.0869, 0.5619, 0.579], ["Al", 0.469, 0.8977, 0.6374], ["Al", 0.5454, 0.7969, 0.8541], ["Al", 0.7305, 0.0059, 0.5679], ["O", 0.722, 0.6884, 0.473], ["O", 0.0824, 0.9477, 0.4313], ["O", 0.5154, 0.4294, 0.7981], ["O", 0.5362, 0.645, 0.8424], ["Al", 0.3247, 0.1099, 0.3104], ["O", 0.3052, 0.2214, 0.4597], ["O", 0.526, 0.8063, 0.6752], ["Al", 0.1674, 0.4483, 0.5983], ["Al", 0.1295, 0.1204, 0.4448], ["O", 0.6643, 0.281, 0.3039], ["Al", 0.8609, 0.0826, 0.4684], ["O", 0.0296, 0.2428, 0.8965], ["O", 0.0847, 0.0755, 0.7608], ["Er", 0.3538, 0.0611, 0.7452], ["O", 0.1345, 0.0715, 0.5834], ["Al", 0.4754, 0.2817, 0.833], ["O", 0.4905, 0.6895, 0.4971], ["O", 0.2137, 0.3145, 0.5989], ["Er", 0.7262, 0.4881, 0.4675], ["Al", 0.8967, 0.2318, 0.861], ["Er", 0.6439, 0.4554, 0.7231], ["Al", 0.932, 0.6924, 0.7108], ["Al", 0.1631, 0.6632, 0.6395], ["O", 0.0673, 0.2731, 0.6992], ["O", 0.5762, 0.8842, 0.7897], ["O", 0.0255, 0.4317, 0.7652], ["O", 0.8777, 0.2153, 0.4174], ["Al", 0.5665, 0.8985, 0.3669], ["Er", 0.4435, 0.4177, 0.262], ["O", 0.2708, 0.7316, 0.4945], ["Al", 0.3863, 0.7393, 0.5445], ["Al", 0.7154, 0.6794, 0.3086], ["Al", 0.6548, 0.751, 0.5226], ["O", 0.4156, 0.2198, 0.2565], ["O", 0.3204, 0.004, 0.5079], ["Er", 0.0293, 0.859, 0.3394], ["Al", 0.7378, 0.041, 0.7837], ["Al", 0.8646, 0.1123, 0.3573], ["O", 0.8883, 0.4331, 0.255], ["O", 0.5503, 0.8886, 0.5726], ["O", 0.9424, 0.7845, 0.565], ["O", 0.2976, 0.8765, 0.7767], ["O", 0.5626, 0.2229, 0.7819], ["Al", 0.8361, 0.2673, 0.5606], ["Al", 0.2409, 0.6303, 0.4361], ["O", 0.8749, 0.9964, 0.4047], ["O", 0.3362, 0.3516, 0.3407], ["O", 0.7907, 0.6171, 0.6649], ["O", 0.1136, 0.47, 0.4674], ["Al", 0.3951, 0.6345, 0.322], ["O", 0.7579, 0.9172, 0.501], ["O", 0.8457, 0.3989, 0.5225], ["Al", 0.0488, 0.3461, 0.4137], ["O", 0.5808, 0.2849, 0.886], ["O", 0.7351, 0.146, 0.6132], ["Al", 0.992, 0.5712, 0.3855], ["Al", 0.2862, 0.2112, 0.612], ["O", 0.4297, 0.2416, 0.5707], ["O", 0.9732, 0.924, 0.8771], ["Er", 0.6233, 0.1928, 0.3893], ["Al", 0.0496, 0.1762, 0.57], ["Al", 0.6594, 0.1716, 0.6722], ["O", 0.3081, 0.1592, 0.8248], ["O", 0.3873, 0.784, 0.8715], ["Al", 0.9806, 0.9302, 0.6051], ["O", 0.5696, 0.2694, 0.467], ["O", 0.1954, 0.2949, 0.2494], ["Al", 0.7766, 0.8215, 0.4225], ["O", 0.5025, 0.4301, 0.6496], ["O", 0.5246, 0.4801, 0.4248], ["Al", 0.9402, 0.5106, 0.8079], ["Er", 0.8084, 0.7464, 0.8522], ["O", 0.853, 0.5327, 0.7532], ["O", 0.2855, 0.1791, 0.6841], ["O", 0.9002, 0.7784, 0.7697], ["Al", 0.4107, 0.1745, 0.5003], ["O", 0.7831, 0.9308, 0.7416], ["Er", 0.4762, 0.6003, 0.6398], ["O", 0.4924, 0.037, 0.6764], ["Al", 0.9389, 0.2628, 0.7402], ["O", 0.6819, 0.5208, 0.2846], ["Al", 0.1591, 0.2333, 0.3243], ["O", 0.8533, 0.823, 0.2739], ["O", 0.6914, 0.4972, 0.5599], ["O", 0.6533, 0.3165, 0.6562], ["Al", 0.9392, 0.9311, 0.7363], ["O", 0.7014, 0.8643, 0.8885], ["O", 0.7601, 0.1694, 0.7295], ["O", 0.0807, 0.7056, 0.6864], ["O", 0.8127, 0.7388, 0.3703], ["O", 0.3113, 0.7933, 0.6082], ["O", 0.9883, 0.2083, 0.3091], ["O", 0.0276, 0.1422, 0.496], ["O", 0.983, 0.6158, 0.4608], ["O", 0.2041, 0.5361, 0.6673], ["O", 0.0552, 0.4593, 0.3621], ["O", 0.9742, 0.8828, 0.6734], ["O", 0.557, 0.6287, 0.7311], ["Al", 0.0148, 0.5178, 0.5119], ["O", 0.427, 0.8009, 0.3221], ["Er", 0.0709, 0.4134, 0.2714], ["Al", 0.326, 0.858, 0.3575], ["Al", 0.4074, 0.3176, 0.4009], ["Al", 0.1858, 0.2274, 0.7233], ["H", 0.8173, 0.3497, 0.2392], ["H", 0.5819, 0.259, 0.2828], ["H", 0.1523, 0.2123, 0.228], ["H", 0.8575, 0.8325, 0.2339], ["H", 0.7537, 0.9538, 0.9034], ["H", 0.811, 0.5127, 0.8891], ["H", 0.0842, 0.6954, 0.8591], ["H", 0.352, 0.7752, 0.909]]}, "structure_after_r2scan": {"lattice_angstrom": [[11.424, 0.0, 0.0], [-5.712, 9.894, 0.0], [0.0, 0.0, 23.992]], "sites_fractional": [["W", 0.0729, 0.5541, 0.0714], ["Se", 0.7402, 0.2204, 0.0008], ["Se", 0.7394, 0.2203, 0.1399], ["W", 0.2413, 0.8881, 0.0703], ["Se", 0.9075, 0.5527, 0.0008], ["Se", 0.9057, 0.5556, 0.1399], ["W", 0.0715, 0.0512, 0.0685], ["Se", 0.7401, 0.7199, 0.0001], ["Se", 0.7399, 0.7195, 0.1391], ["W", 0.2397, 0.3865, 0.0698], ["Se", 0.9045, 0.0534, 0.0003], ["Se", 0.9074, 0.0526, 0.1396], ["W", 0.4066, 0.7191, 0.0716], ["Se", 0.0727, 0.3881, 0.0013], ["Se", 0.0735, 0.3866, 0.1402], ["W", 0.4079, 0.2193, 0.069], ["Se", 0.0746, 0.8856, 0.9995], ["Se", 0.0733, 0.8873, 0.1393], ["W", 0.5729, 0.5528, 0.0698], ["Se", 0.2399, 0.2199, 0.9992], ["Se", 0.2396, 0.2164, 0.137], ["W", 0.7395, 0.8867, 0.0702], ["Se", 0.4061, 0.5536, 0.0006], ["Se", 0.4067, 0.5507, 0.1405], ["W", 0.5722, 0.0531, 0.0705], ["Se", 0.2401, 0.7194, 0.0018], ["Se", 0.2405, 0.7217, 0.1409], ["W", 0.7402, 0.3879, 0.0702], ["Se", 0.4074, 0.0529, 0.9996], ["Se", 0.407, 0.0547, 0.1403], ["W", 0.9075, 0.7204, 0.0695], ["Se", 0.5744, 0.3881, 0.0], ["Se", 0.5722, 0.3862, 0.1395], ["W", 0.9066, 0.2198, 0.0705], ["Se", 0.5715, 0.8857, 0.0016], ["Se", 0.5736, 0.8871, 0.1407], ["Al", 0.4576, 0.5482, 0.7867], ["O", 0.4895, 0.9853, 0.4002], ["O", 0.6308, 0.8066, 0.3995], ["O", 0.45, 0.2073, 0.3685], ["O", 0.1433, 0.2626, 0.3992], ["Al", 0.2033, 0.4888, 0.736], ["Al", 0.8076, 0.6691, 0.5942], ["O", 0.3539, 0.5959, 0.577], ["O", 0.9092, 0.0404, 0.5948], ["O", 0.8652, 0.3686, 0.8476], ["Al", 0.5957, 0.3857, 0.6041], ["O", 0.1711, 0.0979, 0.3184], ["Al", 0.8099, 0.4843, 0.3106], ["O", 0.9335, 0.1724, 0.799], ["O", 0.2745, 0.949, 0.3164], ["Al", 0.2959, 0.7526, 0.8053], ["O", 0.2979, 0.4053, 0.7584], ["O", 0.1224, 0.6613, 0.8319], ["Er", 0.1535, 0.8563, 0.4945], ["O", 0.9751, 0.6539, 0.3254], ["Al", 0.52, 0.6392, 0.4305], ["O", 0.0229, 0.3246, 0.5759], ["Al", 0.6829, 0.2512, 0.8419], ["Er", 0.1105, 0.1245, 0.8511], ["O", 0.2047, 0.7395, 0.392], ["O", 0.7169, 0.0698, 0.3438], ["O", 0.3296, 0.6314, 0.7761], ["O", 0.88, 0.6039, 0.8622], ["O", 0.8178, 0.4547, 0.3869], ["O", 0.2873, 0.5723, 0.2736], ["O", 0.5605, 0.655, 0.3004], ["O", 0.7234, 0.1201, 0.8505], ["O", 0.7943, 0.1483, 0.5151], ["O", 0.3705, 0.615, 0.3955], ["O", 0.6897, 0.7311, 0.5902], ["Al", 0.6224, 0.8151, 0.7343], ["O", 0.1065, 0.5797, 0.5783], ["Al", 0.486, 0.9134, 0.6376], ["Al", 0.5626, 0.8143, 0.8547], ["Al", 0.7483, 0.0212, 0.5676], ["O", 0.7488, 0.7072, 0.4722], ["O", 0.1016, 0.9627, 0.43], ["O", 0.5353, 0.4465, 0.7977], ["O", 0.5538, 0.6626, 0.8412], ["Al", 0.3403, 0.1257, 0.3103], ["O", 0.3242, 0.2385, 0.4595], ["O", 0.5431, 0.8212, 0.675], ["Al", 0.1879, 0.4662, 0.5982], ["Al", 0.1485, 0.1361, 0.4447], ["O", 0.6798, 0.2981, 0.3052], ["Al", 0.8808, 0.0992, 0.4688], ["O", 0.0286, 0.2308, 0.9001], ["O", 0.0945, 0.0868, 0.7607], ["Er", 0.377, 0.0804, 0.7444], ["O", 0.1528, 0.0888, 0.5857], ["Al", 0.489, 0.2959, 0.8317], ["O", 0.5102, 0.7038, 0.4966], ["O", 0.2331, 0.3319, 0.599], ["Er", 0.744, 0.5041, 0.4678], ["Al", 0.908, 0.2398, 0.862], ["Er", 0.659, 0.4708, 0.7222], ["Al", 0.9447, 0.7031, 0.7102], ["Al", 0.1796, 0.679, 0.6395], ["O", 0.0874, 0.2904, 0.701], ["O", 0.5896, 0.899, 0.7899], ["O", 0.0411, 0.4457, 0.7658], ["O", 0.9, 0.2339, 0.4188], ["Al", 0.5863, 0.9203, 0.3688], ["Er", 0.4658, 0.4331, 0.2644], ["O", 0.2917, 0.7512, 0.4942], ["Al", 0.4053, 0.7556, 0.5444], ["Al", 0.733, 0.6988, 0.3058], ["Al", 0.6755, 0.7656, 0.521], ["O", 0.4309, 0.2355, 0.2563], ["O", 0.3341, 0.0208, 0.5081], ["Er", 0.0467, 0.8764, 0.3384], ["Al", 0.7521, 0.0554, 0.7835], ["Al", 0.8843, 0.1323, 0.3582], ["O", 0.9027, 0.4425, 0.2571], ["O", 0.5678, 0.905, 0.5727], ["O", 0.9634, 0.8004, 0.5645], ["O", 0.3184, 0.8966, 0.776], ["O", 0.5785, 0.2383, 0.7811], ["Al", 0.8546, 0.284, 0.5608], ["Al", 0.2597, 0.649, 0.4359], ["O", 0.8948, 0.0147, 0.4047], ["O", 0.3581, 0.3705, 0.3412], ["O", 0.8042, 0.6282, 0.6639], ["O", 0.1341, 0.4889, 0.4682], ["Al", 0.4132, 0.6581, 0.3197], ["O", 0.7752, 0.9332, 0.5007], ["O", 0.8628, 0.4153, 0.5226], ["Al", 0.0697, 0.3644, 0.4149], ["O", 0.5889, 0.2918, 0.8857], ["O", 0.7522, 0.163, 0.6132], ["Al", 0.0086, 0.5889, 0.386], ["Al", 0.3056, 0.229, 0.6136], ["O", 0.4472, 0.2574, 0.5712], ["O", 0.9852, 0.9304, 0.8743], ["Er", 0.6382, 0.2111, 0.3894], ["Al", 0.0694, 0.1931, 0.5707], ["Al", 0.6766, 0.1884, 0.6721], ["O", 0.3207, 0.1761, 0.8216], ["O", 0.401, 0.7969, 0.8708], ["Al", 0.9985, 0.9458, 0.6048], ["O", 0.5861, 0.2879, 0.4662], ["O", 0.2219, 0.3261, 0.2518], ["Al", 0.7963, 0.839, 0.4214], ["O", 0.5185, 0.4471, 0.6493], ["O", 0.5454, 0.4994, 0.4247], ["Al", 0.9547, 0.5238, 0.8076], ["Er", 0.8186, 0.7561, 0.8492], ["O", 0.865, 0.5428, 0.7525], ["O", 0.3036, 0.1941, 0.6859], ["O", 0.9105, 0.7883, 0.7685], ["Al", 0.4279, 0.1911, 0.5008], ["O", 0.7962, 0.9431, 0.7427], ["Er", 0.5016, 0.6215, 0.6384], ["O", 0.5097, 0.0531, 0.6769], ["Al", 0.9554, 0.2774, 0.7404], ["O", 0.6978, 0.5371, 0.2843], ["Al", 0.1796, 0.2533, 0.3249], ["O", 0.8757, 0.8389, 0.271], ["O", 0.7083, 0.5132, 0.559], ["O", 0.6682, 0.3327, 0.6571], ["Al", 0.9513, 0.9422, 0.7356], ["O", 0.7201, 0.8794, 0.8877], ["O", 0.7765, 0.1843, 0.7292], ["O", 0.0942, 0.7185, 0.6863], ["O", 0.8308, 0.7604, 0.3672], ["O", 0.3285, 0.8094, 0.6086], ["O", 0.009, 0.2292, 0.31], ["O", 0.0476, 0.1571, 0.4965], ["O", 0.0008, 0.6322, 0.461], ["O", 0.218, 0.5506, 0.667], ["O", 0.0718, 0.4767, 0.3638], ["O", 0.9848, 0.8935, 0.6727], ["O", 0.5727, 0.6424, 0.7298], ["Al", 0.032, 0.5338, 0.5121], ["O", 0.4494, 0.8255, 0.3229], ["Er", 0.0873, 0.433, 0.2747], ["Al", 0.3443, 0.8783, 0.3581], ["Al", 0.4286, 0.3355, 0.4017], ["Al", 0.2034, 0.2408, 0.7259], ["H", 0.8301, 0.354, 0.2461], ["H", 0.5989, 0.275, 0.2829], ["H", 0.1811, 0.2464, 0.2286], ["H", 0.8834, 0.8563, 0.2316], ["H", 0.7787, 0.9655, 0.9046], ["H", 0.8401, 0.5382, 0.8916], ["H", 0.1007, 0.7206, 0.8528], ["H", 0.3538, 0.7601, 0.9055]]}, "definitions": "The barrier for holes is the channel's valence edge less the insulator's, and that for electrons is the insulator's conduction edge less the channel's. By our own rule, the glass's valence edge passes over one filled level for every 20 anions, which in oxides usually puts it 0.2 to 0.7 eV under the highest, and with nitrogen can put it further. Its conduction edge passes over up to as many empty levels that are spread over fewer than ten atoms.", "run_times": ["r²SCAN and HSE06 on the channel in our DFT code, 2 runs (3 to 12 atoms): 24 to 45 s each on 16 vCPUs (AMD EPYC, Intel Xeon).", "melt, quench and vibrations of the glass with PET-MAD, 6 runs (115 atoms): 2,138 to 3,420 s each on 4 vCPUs (AMD EPYC).", "r²SCAN relaxation of the glass in our DFT code, 6 runs (115 atoms): 118 to 234 s each on 16 vCPUs (AMD EPYC, Intel Xeon).", "levels of the glass in our DFT code, once with HSE06 and twice with dielectric-dependent PBE0, 6 runs (115 atoms): 159 to 412 s each on 16 vCPUs (AMD EPYC, Intel Xeon).", "melt and quench of the film with PET-MAD, 16 runs (152 atoms): 2,171 to 4,158 s each on 4 vCPUs (AMD EPYC).", "relaxation of the sheet on the film with PET-MAD and D3, 16 runs (188 atoms): 579 to 1,018 s each on 4 vCPUs (AMD EPYC).", "r²SCAN+rVV10 relaxation of the stack in our DFT code, 16 runs (188 atoms): 88 to 176 s each on 16 vCPUs (AMD EPYC, Intel Xeon)."]}